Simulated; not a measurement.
{"formula": "Zr2Co3Ir", "space_group": "R-3m", "property": "magnetic moments under pressure", "method": {"name": "r²SCAN, from cells of slightly less and more volume with the shape and atoms relaxed, at 0 K", "program": "dft", "known_error": "In our tests of r²SCAN on three strongly magnetic metals, the net moment's fall with pressure was within 12% of the measured one in two of them, but three times too small in YFe₂, and in 29 crystals whose d ln m/d ln V was 1 or more, another meta-GGA found no magnetic order in half, and typically differed by a factor of two in the rest."}, "notes": ["The values leave out spin–orbit coupling.", "The remaining notes are on the crystal's structure and ground state.", "r²SCAN puts the magnetic metals Cr, Fe and Co too low in energy beside many of their compounds, so one that has been made can seem unstable, most of all where that element is among its competing phases.", "r²SCAN can give a metal moments that are too large, or that the real one lacks, and can choose the wrong order."], "values": {"log_moment_slope_with_log_volume": 1.14, "hydrostatic_bulk_modulus_GPa": 168}, "structure": {"cell": {"a": 4.829, "c": 13.252}, "sites": [["Zr", "6c", 0, 0, 0.3851], ["Co", "9d", 0.5, 0, 0.5], ["Ir", "3a", 0, 0, 0]], "relaxed_in": "r²SCAN", "starting_structure": "a calculated one from the Alexandria database"}, "ground_state": {"method": "r²SCAN", "program": "dft", "energy_above_hull_meV_per_atom": 36, "magnetic_order": "ferromagnetic"}, "notes_on_the_results": {"notes": ["With 2% less and more volume (steps of 0.02 in ln V), and the shape and atoms relaxed, in the same magnetic order, the pressure changes by +3.48 and −3.22 GPa, which is a bulk modulus of 168 GPa. Each 1% of volume changes a by 0.20% and c by 0.59%.", "The integral of the spin density's size, which is 1.03 μB per atom, changes by −2.41% when squeezed and by +2.14% when stretched, so d ln m/d ln V is 1.14. The net moment changes by −0.127 and +0.115 μB per formula unit."]}, "run_times": {"this_property": ["r²SCAN relaxation in a fixed cell, 5 runs (6 atoms, 10×10×10 k-mesh, spin-polarised): from 13 s (1 step) to 19 s (3 steps) on 16 vCPUs (AMD EPYC), summing to 78 s."]}}